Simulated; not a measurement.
{"formula": "BaCa2ZnSe4", "space_group": "Cmcm", "property": "dielectric response", "method": {"name": "r²SCAN perturbation theory for the field, and r²SCAN+rVV10 finite displacements for the vibrations, at 0 K", "program": "dft", "known_error": "In our tests against measurements, in r²SCAN, electronic permittivities of main-group and closed-shell compounds were typically 4% too high (65 crystals)."}, "notes": ["The indices and the reflectance, at normal incidence, hold well below the gap and above the vibrations, and the polarisability is by Clausius and Mossotti's relation. A single permittivity is a mean over directions, and the single index and the reflectance follow from the mean electronic permittivity. The principal indices are listed lowest first, and the birefringence is their spread.", "Tensors have x along a and y in the plane of a and b, and a Born tensor is that of the atom at its site's listed position, with a row for each direction of the field. An element's sites are numbered in the structure's order.", "The listed frequencies are harmonic, at Γ and transverse, with each degenerate set given once, and a negative one is imaginary. Stability away from Γ wasn't calculated.", "The remaining notes are on the crystal's structure and ground state.", "The gap in r²SCAN+rVV10 is typically 20 to 30% too narrow, by our tests."], "structure": {"cell": {"a": 4.196, "b": 14.193, "c": 14.485}, "sites": [["Ba", "4c", 0, 0.1139, 0.25], ["Ca", "8f", 0, 0.3706, 0.0529], ["Zn", "4c", 0, 0.8395, 0.25], ["Se", "4a", 0, 0, 0], ["Se", "4c", 0, 0.4365, 0.25], ["Se", "8f", 0, 0.265, 0.6184]], "relaxed_in": "r²SCAN+rVV10", "starting_structure": "a calculated one from the Alexandria database"}, "values": {"static_permittivity": null, "electronic_permittivity": 5.4, "ionic_permittivity": null, "refractive_index": 2.32, "principal_refractive_indices": [2.307, 2.312, 2.352], "birefringence": 0.045, "reflectance_below_the_gap": 0.159, "electronic_polarisability_Å3_per_formula_unit": 30.6, "static_permittivity_tensor": null, "electronic_permittivity_tensor": [[5.53, 0, 0], [0, 5.34, 0], [0, 0, 5.32]], "born_charges_e": [{"site": "Ba", "mean": 2.69, "tensor": [[2.66, 0, 0], [0, 3.05, 0], [0, 0, 2.37]]}, {"site": "Ca", "mean": 2.34, "tensor": [[2.38, 0, 0], [0, 2.23, -0.05], [0, -0.09, 2.42]]}, {"site": "Zn", "mean": 1.92, "tensor": [[2.21, 0, 0], [0, 1.67, 0], [0, 0, 1.88]]}, {"site": "Se1", "mean": -2.42, "tensor": [[-2.67, 0, 0], [0, -2.52, 0.36], [0, 0.27, -2.07]]}, {"site": "Se2", "mean": -2.33, "tensor": [[-2.95, 0, 0], [0, -2.22, 0], [0, 0, -1.82]]}, {"site": "Se3", "mean": -2.27, "tensor": [[-2.0, 0, 0], [0, -2.22, 0.17], [0, 0.2, -2.59]]}], "infrared_active_frequencies_cm-1": [-28, 53, 70, 83, 87, 89, 93, 109, 116, 120, 139, 145, 170, 172, 178, 182, 193, 202, 210, 224, 256], "permittivity_that_each_adds": null, "other_optical_frequencies_cm-1": [46, 50, 55, 59, 87, 91, 96, 103, 105, 107, 110, 122, 132, 153, 167, 167, 173, 191, 193, 196, 225, 229, 236, 238], "highest_polar_longitudinal_frequency_cm-1": 264}, "ground_state": {"method": "r²SCAN+rVV10", "program": "dft", "energy_above_hull_meV_per_atom": 35, "magnetic_order": "none"}, "notes_on_the_results": {"notes": ["The static permittivity is too unsure to count as a result. A vibration at Γ is imaginary, at 28i cm⁻¹, so in r²SCAN+rVV10 the crystal would distort, unless zero-point motion or heat holds it. The ions' response holds only at a minimum. Moving the atoms along the vibration at 28i cm⁻¹ would lower the space group to Cmc2_1. From the electrons and the real vibrations alone, the static permittivity would be 11.5 along a, 11.4 along b and 10.8 along c, with a mean of 11.2. That leaves out a polar vibration that came out imaginary or at zero, so a real crystal's value may be far higher for a field along that vibration's dipole.", "The lowest optical vibration's kinetic energy is 62% Se and 31% Ba, and the highest one's 44% Se, 43% Ca and 13% Zn.", "By site, the lowest vibration's kinetic energy is 45% Se1, 31% Ba and 13% Se3.", "The structure's symmetry forbids piezoelectricity."]}, "run_times": {"this_property": ["r²SCAN+rVV10 finite-difference Γ-point phonons with their ground state (16 atoms, 48 k-points): 88 s on 16 vCPUs (AMD EPYC).", "r²SCAN DFPT permittivity and Born charges with their ground state (16 atoms, 48 k-points, further k-points of its own for the field's response): 45 s on 16 vCPUs (Intel Xeon).", "Together these used 35 vCPU-minutes."]}}